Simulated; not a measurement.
{"formula": "K2PdSe10", "space_group": "Pbam", "property": "the paramagnet's gap, local moments and mass enhancement, from its d electrons' repulsion", "method": {"name": "DFT+DMFT, starting from the crystal as relaxed in r²SCAN+rVV10", "program": "w2dynamics 1.1.5; Quantum ESPRESSO 7.5; TRIQS 4.0.2", "settings": {"double_counting": "fixed", "bands": "pbesol", "kelvin": 600, "anion_u": true}, "run_in": "PBEsol+DMFT at 600 K with a fixed double counting", "by_quantity": ["band gap: PBEsol+DMFT at 600 K with a fixed double counting, paramagnetic"], "in_general": "Dynamical mean-field theory solves open d shells' density–density repulsion by quantum Monte Carlo, without magnetic order, spin–orbit coupling or correlations between atoms. It starts from DFT, with a fixed U lowering anions' p levels. U is from linear response (±0.5 eV), and J 70% of the atom's. Gaps are mostly within 1 eV of measurement (Fe₂O₃'s is nearly doubled), γ within about threefold. Some Mott insulators stay metallic. This calculation starts from PBEsol's bands. In our tests its gaps on r²SCAN's and PBEsol's bands differed by up to about 0.8 eV, either way. On r²SCAN's its γ was lower in 9 of 10 metals, typically by 15%, and so further below measurement in 8. On r²SCAN's bands over a third of the high-spin oxides of Mn, Fe and Co didn't settle, and so got no values. On PBEsol's, the fluoride MnF₂'s gap is 2 to 4 eV too narrow. Quantum ESPRESSO gives the bands and U. TRIQS gives the orbitals and lattice sums, and w2dynamics the Monte Carlo, which TRIQS repeats. Our own scripts run the loop, fit the self-energy, and derive gaps, masses and γ.", "caveats": ["A broad band may give none, though it holds many states. The gap is found from a self-energy that is continued from imaginary frequencies, so gaps that differ by under about 0.4 eV may differ only by noise.", "Hund's coupling, the double counting and the use of a U on anions were chosen here to suit measured gaps, masses and heat capacities, perhaps including this crystal's."]}, "notes": ["DFT+DMFT of the paramagnet at 600 K, by w2dynamics and TRIQS on Quantum ESPRESSO's PBEsol bands without spin. The p levels are lowered by a fixed U, from linear response in other compounds: 3 eV on Se. The d shells have U from linear response and J at 70% of the free atom's: 5.4 and 0.70 eV for Pd. The double counting is fixed at the bands' own d counts, which holds the shells near those, in place of the density's feedback."], "values": {"paramagnet's_state_by_DMFT_(insulator_semimetal_bad_metal_damped_metal_or_Fermi_liquid)": "insulator", "paramagnet's_gap_by_DMFT_in_eV": 1.4, "magnetic_ions'_share_of_the_states_at_the_poorer_edge_of_the_gap_by_DMFT_taken_as_0_if_there_is_no_gap_or_a_wide_band_sets_it_in_%": 0, "mass_enhancement_by_DMFT": null, "electronic_heat_capacity_coefficient_γ_by_DMFT_per_formula_unit_in_mJ/(mol_K²)": null, "paramagnet's_largest_lasting_local_moment_along_one_axis_by_DMFT_in_μB": 0, "largest_instantaneous_local_moment_along_one_axis_by_DMFT_in_μB": 0.78}, "structure": {"cell": {"a": 8.32, "b": 16.477, "c": 10.994}, "sites": [["K", "4g", 0.2234, 0.1222, 0], ["K", "4h", 0.2428, 0.387, 0.5], ["Pd", "4e", 0, 0, 0.2513], ["Se", "4g", 0.1443, 0.409, 0], ["Se", "4h", 0.1758, 0.1779, 0.5], ["Se", "8i", 0.0337, 0.8535, 0.2315], ["Se", "8i", 0.1539, 0.6516, 0.3318], ["Se", "8i", 0.2011, 0.3238, 0.1673], ["Se", "8i", 0.2085, 0.5167, 0.2701]], "relaxed_in": "r²SCAN+rVV10", "starting_structure": "a measured one from the Crystallography Open Database"}, "notes_on_the_results": {"notes": ["The paramagnet is an insulator, with a gap of 1.4 eV, where the bands have a gap of 1.3 eV. In their nearest 0.5 eV, the main bodies of states are 14% Pd d on the filled side and 17% Pd d on the empty one.", "Pd's d shell holds 9.28 electrons with its share of the bonds (9.18 in the bands), and that number fluctuates by ±0.64. Electrons in each orbital, lowest level first (x and y lie about along the site's four shortest bonds): dxy 1.94; dz² 1.98; dxz 1.98; dyz 1.99; dx²−y² 1.39.", "Pd's moment is 0.78 μB at any instant, as a root mean square along one axis, and 0.00 μB of that lasts rather than being screened. Its d states peak at about −3.0, −2.0 and +1.0 eV from the middle of the gap. Peaks that lie over 1 eV away are rough, and may merge. A broad band may give none, though it holds many states. The gap is found from a self-energy that is continued from imaginary frequencies, so gaps that differ by under about 0.4 eV may differ only by noise."]}, "run_times": {"this_calculation": ["Quantum ESPRESSO, DFPT@PBEsol linear-response Hubbard U with its ground state (52 atoms, 1 perturbed atom, coarse k- and q-meshes): 42 min on 16 vCPUs (AMD EPYC)."]}}